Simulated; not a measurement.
{"formula": "Sc3ZrRh", "space_group": "C2/m", "property": "orbital make-up of the electronic states", "method": {"name": "r²SCAN, with Löwdin's projections of the states", "program": "our DFT code", "known_error": "In our tests on 61 crystals, our DFT code and VASP agreed within 0.05 eV on a centre and 1 point on a share nine times in ten, but another choice of orbitals often changes a share by 10 to 60% of itself, and typically moves a centre by 0.1 eV, or by 0.3 for an early metal's d and 0.7 for a metal's p."}, "notes": ["Our DFT code projects the states on free atoms' orbitals, made orthogonal by Löwdin's method, and our own script averages over energy, so counts and shares are approximate.", "A shell's centre is the mean energy of the middle 80% of its filled states, over all its element's atoms, and its marks are the means around their 10% and 90% points. Its count includes its share of the bonds, so a formally empty shell has one too.", "Energies are from the Fermi level, and states are counted down to −12 eV, or −17 for Sc 3d and Zr 4d. A shell may have gaps between its marks, so its centre is a mean and needn't be a level. Weight in a distant band can pull a mark far out, and the centre too.", "Densities of states are of both spins, and are converged to about 5%, except beside narrow peaks and in dips. Those at the Fermi level are averaged over about 0.1 eV, so beside a steep edge they take in its tail.", "The rest of the states lies in shells that aren't named, such as most elements' outer s, or in no orbital, as between the atoms. Most metals' empty p shells aren't projected on, so their neighbours' counts and shares take in part of that weight.", "The d shell of Sc is wide enough to take in part of the neighbours' states, so its weight in the filled states and at the Fermi level can be too high."], "caution": "The crystal's structure or ground state is in some doubt; see the notes after the results.", "values": {"filled_shells": {"Sc 3d": {"electrons_per_atom": 1.8, "centre_eV": -1.52, "lower_mark_eV": -3.4, "upper_mark_eV": -0.2}, "Zr 4d": {"electrons_per_atom": 3.3, "centre_eV": -1.02, "lower_mark_eV": -2.4, "upper_mark_eV": -0.3}, "Rh 4d": {"electrons_per_atom": 8.4, "centre_eV": -2.9, "lower_mark_eV": -3.6, "upper_mark_eV": -1.8}}, "states_at_the_fermi_level_per_eV_per_atom": 0.94, "mean_states_per_eV_per_atom_in_ranges_from_the_fermi_level": {"−1.5 to 0 eV": 0.96, "−0.3 to 0 eV": 0.87, "0 to 0.3 eV": 0.92, "0 to 1.5 eV": 1.13}, "shares_at_the_fermi_level_percent": {"Sc 3d": 51, "Zr 4d": 28, "Rh 4d": 5, "the rest": 15}, "states_at_the_fermi_level_per_eV_per_atom_of_its_element": {"Sc 3d": 0.81, "Zr 4d": 1.33, "Rh 4d": 0.25}}, "structure": {"cell": {"a": 17.272, "b": 3.325, "c": 7.521, "beta": 102.67}, "sites": [["Sc", "4i", 0.0039, 0, 0.205], ["Sc", "4i", 0.1814, 0, 0.8818], ["Sc", "4i", 0.1952, 0, 0.3175], ["Zr", "4i", 0.4086, 0, 0.4514], ["Rh", "4i", 0.3984, 0, 0.9425]], "relaxed_in": "r²SCAN", "starting_structure": "a calculated one from the Alexandria database"}, "ground_state": {"method": "r²SCAN", "program": "our DFT code", "energy_above_hull_meV_per_atom": 67, "magnetic_order": "ferromagnetic", "kind_of_order_is_decided_in_this_method": false}, "notes_on_the_results": {"notes": ["Within 1.5 eV of the Fermi level the density of states, per eV and atom and averaged over about 0.1 eV, is highest (1.35) at the upper end of that range. Within 1.5 eV of the Fermi level it is lowest (0.56) at the lower end of that range.", "The remaining notes are on the crystal's structure and ground state.", "The magnetic order is undecided, since the lowest states are too close to rank with confidence. DFT often gives a metal weak moments that the real one lacks, so this one's may not be real."]}, "run_times": {"this_property": ["Our DFT code, r²SCAN single point with density of states (10 atoms, 605 k-points, 3,600-point k-mesh for the density of states, spin-polarised): 12 min on 16 vCPUs (AMD EPYC)."]}}